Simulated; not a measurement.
{"formula": "Zr4Co3Ge", "space_group": "Pm", "property": "orbital make-up of the electronic states", "method": {"name": "r²SCAN, with Löwdin's projections of the states", "program": "our DFT code", "known_error": "In our tests on 61 crystals, our DFT code and VASP agreed within 0.05 eV on a centre and 1 point on a share nine times in ten, but another choice of orbitals often changes a share by 10 to 60% of itself, and typically moves a centre by 0.1 eV, or by 0.3 for an early metal's d and 0.7 for a metal's p."}, "notes": ["Our DFT code projects the states on free atoms' orbitals, made orthogonal by Löwdin's method, and our own script averages over energy, so counts and shares are approximate.", "A shell's centre is the mean energy of the middle 80% of its filled states, over all its element's atoms, and its marks are the means around their 10% and 90% points. Its count includes its share of the bonds, so a formally empty shell has one too.", "Energies are from the Fermi level, and states are counted down to −12 eV, or −17 for Zr 4d, Ge 4s and Ge 4p. A shell may have gaps between its marks, so its centre is a mean and needn't be a level. Weight in a distant band can pull a mark far out, and the centre too.", "Densities of states are of both spins, and are converged to about 5%, except beside narrow peaks and in dips. Those at the Fermi level are averaged over about 0.1 eV, so beside a steep edge they take in its tail.", "The rest of the states lies in shells that aren't named, such as most elements' outer s, or in no orbital, as between the atoms. Most metals' empty p shells aren't projected on, so their neighbours' counts and shares take in part of that weight.", "The remaining notes are on the crystal's structure and ground state.", "r²SCAN puts the magnetic metals Cr, Fe and Co too low in energy beside many of their compounds, so one that has been made can seem unstable, most of all where that element is among its competing phases.", "r²SCAN can give a metal moments that are too large, or that the real one lacks, and can choose the wrong order."], "caution": "The crystal's structure or ground state is in some doubt; see the notes after the results.", "values": {"filled_shells": {"Zr 4d": {"electrons_per_atom": 3.1, "centre_eV": -2.04, "lower_mark_eV": -4.1, "upper_mark_eV": -0.4}, "Co 3d": {"electrons_per_atom": 7.8, "centre_eV": -1.93, "lower_mark_eV": -3.1, "upper_mark_eV": -0.7}, "Ge 4s": {"electrons_per_atom": 1.4, "centre_eV": -9.2, "lower_mark_eV": -9.7, "upper_mark_eV": -5.3}, "Ge 4p": {"electrons_per_atom": 3.2, "centre_eV": -3.09, "lower_mark_eV": -4.9, "upper_mark_eV": -0.8}}, "states_at_the_fermi_level_per_eV_per_atom": 0.58, "mean_states_per_eV_per_atom_in_ranges_from_the_fermi_level": {"−1.5 to 0 eV": 1.24, "−0.3 to 0 eV": 0.72, "0 to 0.3 eV": 0.52, "0 to 1.5 eV": 0.82}, "shares_at_the_fermi_level_percent": {"Zr 4d": 48, "Co 3d": 30, "Ge 4p": 6, "the rest": 16}, "states_at_the_fermi_level_per_eV_per_atom_of_its_element": {"Zr 4d": 0.56, "Co 3d": 0.47, "Ge 4s": 0.02, "Ge 4p": 0.27}}, "structure": {"cell": {"a": 5.374, "b": 4.069, "c": 6.271, "beta": 91.02}, "sites": [["Zr", "1a", 0, 0, 0], ["Zr", "1a", 0.2442, 0, 0.4642], ["Zr", "1b", 0.5015, 0.5, 0.8335], ["Zr", "1b", 0.7097, 0.5, 0.3219], ["Co", "1a", 0.5205, 0, 0.098], ["Co", "1a", 0.7243, 0, 0.6154], ["Co", "1b", 0.212, 0.5, 0.1992], ["Ge", "1b", 0.0058, 0.5, 0.6956]], "relaxed_in": "r²SCAN", "starting_structure": "a calculated one from the Open Quantum Materials Database"}, "ground_state": {"method": "r²SCAN", "program": "our DFT code", "energy_above_hull_meV_per_atom": 122, "magnetic_order": "ferrimagnetic", "kind_of_order_is_decided_in_this_method": false}, "notes_on_the_results": {"notes": ["Within 1.5 eV of the Fermi level the density of states, per eV and atom and averaged over about 0.1 eV, is highest (1.85) at −1.30 eV. Within 1.5 eV of the Fermi level it is lowest (0.49) at +0.25 eV.", "The remaining notes are on the crystal's structure and ground state.", "The magnetic order is undecided, since the lowest states are too close to rank with confidence."]}, "run_times": {"this_property": ["Our DFT code, r²SCAN single point with density of states (8 atoms, 378 k-points, 2,112-point k-mesh for the density of states, spin-polarised): 3.2 min on 16 vCPUs (AMD EPYC)."]}}